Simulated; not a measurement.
{"material": "amorphous Y₀.₉Nb₀.₁O₀.₉₇N₀.₄₂ on GaN", "family": "amorphous insulators on GaN and silicon carbide", "design": {"channel": "GaN", "host": "Y", "guest": "Nb", "share": 0.1, "nitrogen": 0.3}, "what": "one periodic stack of amorphous Y₀.₉Nb₀.₁O₀.₉₇N₀.₄₂ and GaN(0001), with two interfaces", "formula": "Ga120Nb4Y38H18N140O46", "method": "Quenched from the melt with the learned potential PET-MAD, and partly relaxed in r²SCAN with the channel's inner planes held. The barriers use this stack's line-up, HSE06 edges for the channel, and dielectric-dependent PBE0 edges for the vibrating glass. The channel is two mirrored halves, whose backs are capped with hydrogen and face each other across a gap.", "check_against_measurements": {"summary": "Barriers for holes were compared with 18 photoemission values from three groups, mostly of simple oxides on GaN. A change of insulator within one group's values was 0.63 eV off, against 1.03 eV for predicting no change, but among the metal oxides alone it was hardly better than predicting no change. Barriers for electrons failed the same check (1.6 eV off, no better than no change), and oxynitrides, the interface's own dipole and the other properties are unchecked.", "properties": {"barrier for holes": {"bar": "missed, with an error in a change of 0.63 eV, where 0.5 was allowed and predicting no change gives 1.03", "least_change_taken_as_resolved": "0.65 eV"}}, "failed": {"barrier for electrons": "an error in a change of 1.63 eV, against a bar of 0.50 and 1.60 for predicting no change"}}, "known_limit": "Against 12 measured cases on GaN and SiC, ten of this method's conduction edges were within about 0.8 eV, as often high as low. MgO's was about 3 eV too low, and that of an oxide of Al and Ti 1.5 eV too high. So a change in the barrier for electrons between insulators was no better than predicting none.", "caveats": ["By our own rule, a cell is partly crystallised if its cations' strongest Bragg peak is over half a perfect crystal's. Glassy ones have 0.15 to 0.4 of it, and some lie between.", "The hybrid's gaps of these glasses can miss those of real films by about 2 eV either way. Silica's is 9.9 eV against a measured 8.9 (Afanas'ev and Stesmans, 2000), and MgO's barriers on GaN are 2.3 eV for holes and 0.1 for electrons, against a measured 1.2 and 2.8 (Supardan and colleagues, 2019)."], "quench_ps": 13.8, "partly_crystallised": false, "strongest_bragg_peak_of_the_cations": 0.44, "barriers_ev": {"electrons": 0.873, "holes": -0.06}, "r2scan_gap_at_one_k_point_ev": 1.479, "largest_force_left_ev_angstrom": 0.701, "structure_from_learned_potential": {"lattice_angstrom": [[9.567, 5.524, 0.0], [-9.567, 5.524, 0.0], [0.0, 0.0, 45.989]], "sites_fractional": [["Ga", 0.9977, 0.4969, 0.6111], ["Ga", 0.1746, 0.8384, 0.6102], ["Ga", 0.9841, 0.9746, 0.6093], ["Ga", 0.1798, 0.3329, 0.6102], ["Ga", 0.3274, 0.6612, 0.6104], ["Ga", 0.3293, 0.1613, 0.6111], ["Ga", 0.5128, 0.516, 0.6087], ["Ga", 0.6741, 0.8389, 0.6125], ["Ga", 0.5083, 0.0006, 0.6098], ["Ga", 0.658, 0.3304, 0.6126], ["Ga", 0.849, 0.6878, 0.6118], ["Ga", 0.8405, 0.171, 0.6075], ["N", 0.1635, 0.6655, 0.5967], ["N", 0.3421, 0.0036, 0.5965], ["N", 0.1587, 0.1544, 0.5979], ["N", 0.3393, 0.5026, 0.5957], ["N", 0.5013, 0.829, 0.5974], ["N", 0.4945, 0.3347, 0.5976], ["N", 0.679, 0.6783, 0.5955], ["N", 0.8337, 0.0001, 0.5954], ["N", 0.6712, 0.1722, 0.5964], ["N", 0.8298, 0.5031, 0.5998], ["N", 0.0134, 0.8331, 0.5925], ["N", 0.0114, 0.3386, 0.5963], ["Ga", 0.166, 0.6668, 0.554], ["Ga", 0.3339, 0.0002, 0.5538], ["Ga", 0.1652, 0.1643, 0.5542], ["Ga", 0.3341, 0.5006, 0.5534], ["Ga", 0.5006, 0.8322, 0.5543], ["Ga", 0.4992, 0.3333, 0.5542], ["Ga", 0.669, 0.6691, 0.5535], ["Ga", 0.8329, 0.999, 0.5532], ["Ga", 0.6667, 0.1677, 0.5537], ["Ga", 0.8327, 0.5011, 0.5551], ["Ga", 0.0014, 0.8329, 0.5519], ["Ga", 0.0023, 0.3349, 0.5536], ["N", 0.0, 0.5, 0.5397], ["N", 0.1667, 0.8333, 0.5397], ["N", 0.0, 0.0, 0.5397], ["N", 0.1667, 0.3333, 0.5397], ["N", 0.3333, 0.6667, 0.5397], ["N", 0.3333, 0.1667, 0.5397], ["N", 0.5, 0.5, 0.5397], ["N", 0.6667, 0.8333, 0.5397], ["N", 0.5, 0.0, 0.5397], ["N", 0.6667, 0.3333, 0.5397], ["N", 0.8333, 0.6667, 0.5397], ["N", 0.8333, 0.1667, 0.5397], ["Ga", 0.0, 0.5, 0.4971], ["Ga", 0.1667, 0.8333, 0.4971], ["Ga", 0.0, 0.0, 0.4971], ["Ga", 0.1667, 0.3333, 0.4971], ["Ga", 0.3333, 0.6667, 0.4971], ["Ga", 0.3333, 0.1667, 0.4971], ["Ga", 0.5, 0.5, 0.4971], ["Ga", 0.6667, 0.8333, 0.4971], ["Ga", 0.5, 0.0, 0.4971], ["Ga", 0.6667, 0.3333, 0.4971], ["Ga", 0.8333, 0.6667, 0.4971], ["Ga", 0.8333, 0.1667, 0.4971], ["N", 0.1667, 0.6667, 0.4832], ["N", 0.3333, 1.0, 0.4832], ["N", 0.1667, 0.1667, 0.4832], ["N", 0.3333, 0.5, 0.4832], ["N", 0.5, 0.8333, 0.4832], ["N", 0.5, 0.3333, 0.4832], ["N", 0.6667, 0.6667, 0.4832], ["N", 0.8333, 1.0, 0.4832], ["N", 0.6667, 0.1667, 0.4832], ["N", 0.8333, 0.5, 0.4832], ["N", 0.0, 0.8333, 0.4832], ["N", 1.0, 0.3333, 0.4832], ["Ga", 0.1667, 0.6667, 0.4407], ["Ga", 0.3333, 1.0, 0.4407], ["Ga", 0.1667, 0.1667, 0.4407], ["Ga", 0.3333, 0.5, 0.4407], ["Ga", 0.5, 0.8333, 0.4407], ["Ga", 0.5, 0.3333, 0.4407], ["Ga", 0.6667, 0.6667, 0.4407], ["Ga", 0.8333, 1.0, 0.4407], ["Ga", 0.6667, 0.1667, 0.4407], ["Ga", 0.8333, 0.5, 0.4407], ["Ga", 0.0, 0.8333, 0.4407], ["Ga", 1.0, 0.3333, 0.4407], ["N", 0.0, 0.5, 0.4268], ["N", 0.1667, 0.8333, 0.4268], ["N", 0.0, 0.0, 0.4268], ["N", 0.1667, 0.3333, 0.4268], ["N", 0.3333, 0.6667, 0.4268], ["N", 0.3333, 0.1667, 0.4268], ["N", 0.5, 0.5, 0.4268], ["N", 0.6667, 0.8333, 0.4268], ["N", 0.5, 0.0, 0.4268], ["N", 0.6667, 0.3333, 0.4268], ["N", 0.8333, 0.6667, 0.4268], ["N", 0.8333, 0.1667, 0.4268], ["Ga", 0.0, 0.5, 0.3842], ["Ga", 0.1667, 0.8333, 0.3842], ["Ga", 0.0, 0.0, 0.3842], ["Ga", 0.1667, 0.3333, 0.3842], ["Ga", 0.3333, 0.6667, 0.3842], ["Ga", 0.3333, 0.1667, 0.3842], ["Ga", 0.5, 0.5, 0.3842], ["Ga", 0.6667, 0.8333, 0.3842], ["Ga", 0.5, 0.0, 0.3842], ["Ga", 0.6667, 0.3333, 0.3842], ["Ga", 0.8333, 0.6667, 0.3842], ["Ga", 0.8333, 0.1667, 0.3842], ["N", 0.1667, 0.6667, 0.3703], ["N", 0.3333, 1.0, 0.3703], ["N", 0.1667, 0.1667, 0.3703], ["N", 0.3333, 0.5, 0.3703], ["N", 0.5, 0.8333, 0.3703], ["N", 0.5, 0.3333, 0.3703], ["N", 0.6667, 0.6667, 0.3703], ["N", 0.8333, 1.0, 0.3703], ["N", 0.6667, 0.1667, 0.3703], ["N", 0.8333, 0.5, 0.3703], ["N", 0.0, 0.8333, 0.3703], ["N", 1.0, 0.3333, 0.3703], ["H", 0.3333, 1.0, 0.3481], ["H", 0.1667, 0.1667, 0.3481], ["H", 0.3333, 0.5, 0.3481], ["H", 0.5, 0.8333, 0.3481], ["H", 0.6667, 0.6667, 0.3481], ["H", 0.6667, 0.1667, 0.3481], ["H", 0.8333, 0.5, 0.3481], ["H", 0.0, 0.8333, 0.3481], ["H", 1.0, 0.3333, 0.3481], ["Ga", 0.9971, 0.4956, 0.0001], ["Ga", 0.1687, 0.8432, 0.9959], ["Ga", 0.9978, 0.001, 0.9993], ["Ga", 0.1669, 0.3319, 0.0084], ["Ga", 0.3203, 0.6657, 0.9946], ["Ga", 0.3326, 0.1675, 0.0019], ["Ga", 0.4988, 0.502, 0.998], ["Ga", 0.6703, 0.8288, 0.9985], ["Ga", 0.5003, 0.0009, 0.0068], ["Ga", 0.6688, 0.3479, 0.9973], ["Ga", 0.85, 0.6711, 0.0037], ["Ga", 0.8287, 0.163, 0.9973], ["N", 0.1618, 0.6696, 0.0126], ["N", 0.3346, 0.0014, 0.015], ["N", 0.1645, 0.1652, 0.016], ["N", 0.3333, 0.5049, 0.0129], ["N", 0.4985, 0.8292, 0.0113], ["N", 0.4993, 0.3377, 0.0137], ["N", 0.6704, 0.6638, 0.013], ["N", 0.8279, 0.9992, 0.0134], ["N", 0.667, 0.1736, 0.0122], ["N", 0.8351, 0.4972, 0.0158], ["N", 0.009, 0.8445, 0.0153], ["N", 0.9955, 0.3265, 0.0139], ["Ga", 0.1662, 0.6679, 0.0551], ["Ga", 0.3312, 0.999, 0.0573], ["Ga", 0.1659, 0.1644, 0.058], ["Ga", 0.3358, 0.503, 0.0566], ["Ga", 0.4997, 0.8306, 0.0561], ["Ga", 0.5008, 0.3346, 0.056], ["Ga", 0.6672, 0.6661, 0.0561], ["Ga", 0.8329, 0.0, 0.0558], ["Ga", 0.6687, 0.1699, 0.0562], ["Ga", 0.8335, 0.4991, 0.0572], ["Ga", 0.0026, 0.8356, 0.0568], ["Ga", 0.9975, 0.3326, 0.0572], ["N", 0.0, 0.5, 0.0704], ["N", 0.1667, 0.8333, 0.0704], ["N", 0.0, 0.0, 0.0704], ["N", 0.1667, 0.3333, 0.0704], ["N", 0.3333, 0.6667, 0.0704], ["N", 0.3333, 0.1667, 0.0704], ["N", 0.5, 0.5, 0.0704], ["N", 0.6667, 0.8333, 0.0704], ["N", 0.5, 0.0, 0.0704], ["N", 0.6667, 0.3333, 0.0704], ["N", 0.8333, 0.6667, 0.0704], ["N", 0.8333, 0.1667, 0.0704], ["Ga", 0.0, 0.5, 0.1129], ["Ga", 0.1667, 0.8333, 0.1129], ["Ga", 0.0, 0.0, 0.1129], ["Ga", 0.1667, 0.3333, 0.1129], ["Ga", 0.3333, 0.6667, 0.1129], ["Ga", 0.3333, 0.1667, 0.1129], ["Ga", 0.5, 0.5, 0.1129], ["Ga", 0.6667, 0.8333, 0.1129], ["Ga", 0.5, 0.0, 0.1129], ["Ga", 0.6667, 0.3333, 0.1129], ["Ga", 0.8333, 0.6667, 0.1129], ["Ga", 0.8333, 0.1667, 0.1129], ["N", 0.1667, 0.6667, 0.1269], ["N", 0.3333, 1.0, 0.1269], ["N", 0.1667, 0.1667, 0.1269], ["N", 0.3333, 0.5, 0.1269], ["N", 0.5, 0.8333, 0.1269], ["N", 0.5, 0.3333, 0.1269], ["N", 0.6667, 0.6667, 0.1269], ["N", 0.8333, 1.0, 0.1269], ["N", 0.6667, 0.1667, 0.1269], ["N", 0.8333, 0.5, 0.1269], ["N", 0.0, 0.8333, 0.1269], ["N", 1.0, 0.3333, 0.1269], ["Ga", 0.1667, 0.6667, 0.1694], ["Ga", 0.3333, 1.0, 0.1694], ["Ga", 0.1667, 0.1667, 0.1694], ["Ga", 0.3333, 0.5, 0.1694], ["Ga", 0.5, 0.8333, 0.1694], ["Ga", 0.5, 0.3333, 0.1694], ["Ga", 0.6667, 0.6667, 0.1694], ["Ga", 0.8333, 1.0, 0.1694], ["Ga", 0.6667, 0.1667, 0.1694], ["Ga", 0.8333, 0.5, 0.1694], ["Ga", 0.0, 0.8333, 0.1694], ["Ga", 1.0, 0.3333, 0.1694], ["N", 0.0, 0.5, 0.1833], ["N", 0.1667, 0.8333, 0.1833], ["N", 0.0, 0.0, 0.1833], ["N", 0.1667, 0.3333, 0.1833], ["N", 0.3333, 0.6667, 0.1833], ["N", 0.3333, 0.1667, 0.1833], ["N", 0.5, 0.5, 0.1833], ["N", 0.6667, 0.8333, 0.1833], ["N", 0.5, 0.0, 0.1833], ["N", 0.6667, 0.3333, 0.1833], ["N", 0.8333, 0.6667, 0.1833], ["N", 0.8333, 0.1667, 0.1833], ["Ga", 0.0, 0.5, 0.2259], ["Ga", 0.1667, 0.8333, 0.2259], ["Ga", 0.0, 0.0, 0.2259], ["Ga", 0.1667, 0.3333, 0.2259], ["Ga", 0.3333, 0.6667, 0.2259], ["Ga", 0.3333, 0.1667, 0.2259], ["Ga", 0.5, 0.5, 0.2259], ["Ga", 0.6667, 0.8333, 0.2259], ["Ga", 0.5, 0.0, 0.2259], ["Ga", 0.6667, 0.3333, 0.2259], ["Ga", 0.8333, 0.6667, 0.2259], ["Ga", 0.8333, 0.1667, 0.2259], ["N", 0.1667, 0.6667, 0.2398], ["N", 0.3333, 1.0, 0.2398], ["N", 0.1667, 0.1667, 0.2398], ["N", 0.3333, 0.5, 0.2398], ["N", 0.5, 0.8333, 0.2398], ["N", 0.5, 0.3333, 0.2398], ["N", 0.6667, 0.6667, 0.2398], ["N", 0.8333, 1.0, 0.2398], ["N", 0.6667, 0.1667, 0.2398], ["N", 0.8333, 0.5, 0.2398], ["N", 0.0, 0.8333, 0.2398], ["N", 1.0, 0.3333, 0.2398], ["H", 0.3333, 1.0, 0.262], ["H", 0.1667, 0.1667, 0.262], ["H", 0.3333, 0.5, 0.262], ["H", 0.5, 0.8333, 0.262], ["H", 0.6667, 0.6667, 0.262], ["H", 0.6667, 0.1667, 0.262], ["H", 0.8333, 0.5, 0.262], ["H", 0.0, 0.8333, 0.262], ["H", 1.0, 0.3333, 0.262], ["N", 0.9702, 0.63, 0.8486], ["Y", 0.7869, 0.4028, 0.6826], ["N", 0.5967, 0.8732, 0.8252], ["Y", 0.3553, 0.9505, 0.9218], ["O", 0.5015, 0.322, 0.7882], ["N", 0.3058, 0.1639, 0.9622], ["O", 0.2023, 0.7618, 0.8951], ["Y", 0.6398, 0.8196, 0.742], ["N", 0.9736, 0.0868, 0.6938], ["Y", 0.7852, 0.3102, 0.9318], ["N", 0.6399, 0.9651, 0.7075], ["O", 0.3831, 0.5251, 0.8214], ["N", 0.9069, 0.8266, 0.6447], ["O", 0.3267, 0.8303, 0.6994], ["Y", 0.0613, 0.3372, 0.6738], ["N", 0.2246, 0.5157, 0.7709], ["O", 0.9376, 0.9484, 0.8946], ["O", 0.5441, 0.4288, 0.8939], ["Y", 0.8513, 0.629, 0.7414], ["Y", 0.3449, 0.515, 0.7291], ["O", 0.4981, 0.5167, 0.9566], ["O", 0.5261, 0.6689, 0.7049], ["N", 0.1858, 0.2498, 0.9143], ["Y", 0.5206, 0.3274, 0.7397], ["O", 0.1209, 0.1697, 0.7805], ["O", 0.9263, 0.621, 0.6957], ["Nb", 0.1554, 0.0836, 0.9363], ["O", 0.8669, 0.181, 0.6467], ["Y", 0.2608, 0.1253, 0.8059], ["Y", 0.7358, 0.6191, 0.9408], ["O", 0.1915, 0.8632, 0.6511], ["O", 0.1386, 0.3589, 0.8524], ["O", 0.4944, 0.137, 0.7221], ["O", 0.9854, 0.4537, 0.9607], ["N", 0.2657, 0.9519, 0.7869], ["O", 0.6818, 0.8024, 0.958], ["Y", 0.4815, 0.7917, 0.6736], ["Y", 0.254, 0.8693, 0.7424], ["Y", 0.457, 0.9652, 0.8059], ["O", 0.1027, 0.9523, 0.8373], ["O", 0.992, 0.4365, 0.9048], ["Y", 0.1165, 0.5453, 0.8663], ["O", 0.6414, 0.4764, 0.7032], ["Nb", 0.3844, 0.6555, 0.7905], ["O", 0.4371, 0.8269, 0.7666], ["O", 0.8717, 0.63, 0.905], ["O", 0.8106, 0.0235, 0.7594], ["N", 0.6131, 0.8698, 0.8981], ["Y", 0.0849, 0.753, 0.8064], ["Y", 0.7927, 0.0706, 0.8039], ["O", 0.9108, 0.6831, 0.9658], ["Y", 0.134, 0.6739, 0.6762], ["Y", 0.4097, 0.0404, 0.6783], ["O", 0.9354, 0.3291, 0.7921], ["Y", 0.7511, 0.8677, 0.8601], ["N", 0.2907, 0.6479, 0.9543], ["Y", 0.4766, 0.6879, 0.9298], ["N", 0.6906, 0.6414, 0.8501], ["O", 0.6887, 0.8684, 0.654], ["Y", 0.5909, 0.5418, 0.8056], ["O", 0.1536, 0.4991, 0.7084], ["O", 0.2687, 0.7119, 0.8242], ["Nb", 0.7799, 0.5449, 0.8642], ["O", 0.5487, 0.1751, 0.9142], ["Y", 0.1341, 0.3465, 0.805], ["O", 0.5224, 0.9909, 0.6496], ["Y", 0.0973, 0.1415, 0.8681], ["N", 0.3204, 0.5823, 0.8926], ["N", 0.845, 0.2494, 0.7027], ["O", 0.2938, 0.6473, 0.65], ["Y", 0.4919, 0.2092, 0.8689], ["O", 0.825, 0.8059, 0.7271], ["Y", 0.6892, 0.143, 0.7383], ["N", 0.5138, 0.6203, 0.7686], ["O", 0.7932, 0.5872, 0.7888], ["O", 0.4338, 0.0034, 0.8531], ["O", 0.9105, 0.0743, 0.8409], ["N", 0.2026, 0.8741, 0.9556], ["Y", 0.7309, 0.7002, 0.6785], ["N", 0.6867, 0.3636, 0.8459], ["Y", 0.1597, 0.4303, 0.9292], ["Y", 0.474, 0.3197, 0.9351], ["O", 0.3506, 0.3346, 0.7156], ["O", 0.2281, 0.3397, 0.6497], ["O", 0.646, 0.1396, 0.7881], ["O", 0.5549, 0.5612, 0.6484], ["O", 0.3212, 0.2404, 0.8491], ["Y", 0.0046, 0.0294, 0.7389], ["N", 0.9905, 0.0161, 0.9591], ["O", 0.7647, 0.3845, 0.7468], ["O", 0.984, 0.4746, 0.6523], ["O", 0.6096, 0.3073, 0.6527], ["N", 0.0597, 0.6745, 0.758], ["Y", 0.4368, 0.8108, 0.8635], ["O", 0.2347, 0.0312, 0.9], ["N", 0.6802, 0.3982, 0.9574], ["O", 0.1502, 0.9677, 0.7158], ["Nb", 0.7972, 0.0666, 0.6819], ["Y", 0.4363, 0.3658, 0.6701], ["Y", 0.8091, 0.9831, 0.9305], ["O", 0.3119, 0.1445, 0.6533], ["Y", 0.065, 0.6583, 0.9375], ["O", 0.7977, 0.1482, 0.9567], ["Y", 0.0912, 0.9859, 0.671], ["Y", 0.3842, 0.4549, 0.8672], ["Y", 0.0185, 0.4621, 0.7476], ["Y", 0.0611, 0.8355, 0.8774], ["Y", 0.7506, 0.3668, 0.7984]]}, "structure_after_r2scan": {"lattice_angstrom": [[9.567, 5.524, 0.0], [-9.567, 5.524, 0.0], [0.0, 0.0, 45.989]], "sites_fractional": [["Ga", 0.9967, 0.495, 0.6112], ["Ga", 0.1729, 0.8372, 0.6101], ["Ga", 0.9819, 0.9738, 0.6098], ["Ga", 0.179, 0.3315, 0.6106], ["Ga", 0.327, 0.6607, 0.6101], ["Ga", 0.3288, 0.16, 0.612], ["Ga", 0.5109, 0.5135, 0.6092], ["Ga", 0.6711, 0.8372, 0.612], ["Ga", 0.506, 0.0001, 0.61], ["Ga", 0.6591, 0.3316, 0.6129], ["Ga", 0.8474, 0.687, 0.6119], ["Ga", 0.8408, 0.1695, 0.6074], ["N", 0.1624, 0.6645, 0.5967], ["N", 0.3405, 0.0029, 0.5964], ["N", 0.1584, 0.153, 0.5982], ["N", 0.3385, 0.5014, 0.5957], ["N", 0.4996, 0.8291, 0.597], ["N", 0.4938, 0.3331, 0.5978], ["N", 0.6767, 0.6763, 0.5956], ["N", 0.8316, 0.9977, 0.5951], ["N", 0.6712, 0.1717, 0.5968], ["N", 0.83, 0.5028, 0.5995], ["N", 0.0117, 0.8326, 0.5927], ["N", 0.0113, 0.3378, 0.5961], ["Ga", 0.1655, 0.6666, 0.5542], ["Ga", 0.3339, 0.0004, 0.554], ["Ga", 0.165, 0.1639, 0.5547], ["Ga", 0.334, 0.5004, 0.5536], ["Ga", 0.5004, 0.8324, 0.5543], ["Ga", 0.4988, 0.333, 0.5546], ["Ga", 0.6687, 0.6688, 0.5537], ["Ga", 0.8328, 0.9988, 0.5532], ["Ga", 0.6667, 0.1677, 0.554], ["Ga", 0.8326, 0.5012, 0.5553], ["Ga", 0.0014, 0.8329, 0.5522], ["Ga", 0.0026, 0.335, 0.5538], ["N", 0.0, 0.5, 0.5397], ["N", 0.1667, 0.8333, 0.5397], ["N", 0.0, 0.0, 0.5397], ["N", 0.1667, 0.3333, 0.5397], ["N", 0.3333, 0.6667, 0.5397], ["N", 0.3333, 0.1667, 0.5397], ["N", 0.5, 0.5, 0.5397], ["N", 0.6667, 0.8333, 0.5397], ["N", 0.5, 0.0, 0.5397], ["N", 0.6667, 0.3333, 0.5397], ["N", 0.8333, 0.6667, 0.5397], ["N", 0.8333, 0.1667, 0.5397], ["Ga", 0.0, 0.5, 0.4971], ["Ga", 0.1667, 0.8333, 0.4971], ["Ga", 0.0, 0.0, 0.4971], ["Ga", 0.1667, 0.3333, 0.4971], ["Ga", 0.3333, 0.6667, 0.4971], ["Ga", 0.3333, 0.1667, 0.4971], ["Ga", 0.5, 0.5, 0.4971], ["Ga", 0.6667, 0.8333, 0.4971], ["Ga", 0.5, 0.0, 0.4971], ["Ga", 0.6667, 0.3333, 0.4971], ["Ga", 0.8333, 0.6667, 0.4971], ["Ga", 0.8333, 0.1667, 0.4971], ["N", 0.1667, 0.6667, 0.4832], ["N", 0.3333, 1.0, 0.4832], ["N", 0.1667, 0.1667, 0.4832], ["N", 0.3333, 0.5, 0.4832], ["N", 0.5, 0.8333, 0.4832], ["N", 0.5, 0.3333, 0.4832], ["N", 0.6667, 0.6667, 0.4832], ["N", 0.8333, 1.0, 0.4832], ["N", 0.6667, 0.1667, 0.4832], ["N", 0.8333, 0.5, 0.4832], ["N", 0.0, 0.8333, 0.4832], ["N", 1.0, 0.3333, 0.4832], ["Ga", 0.1667, 0.6667, 0.4407], ["Ga", 0.3333, 1.0, 0.4407], ["Ga", 0.1667, 0.1667, 0.4407], ["Ga", 0.3333, 0.5, 0.4407], ["Ga", 0.5, 0.8333, 0.4407], ["Ga", 0.5, 0.3333, 0.4407], ["Ga", 0.6667, 0.6667, 0.4407], ["Ga", 0.8333, 1.0, 0.4407], ["Ga", 0.6667, 0.1667, 0.4407], ["Ga", 0.8333, 0.5, 0.4407], ["Ga", 0.0, 0.8333, 0.4407], ["Ga", 1.0, 0.3333, 0.4407], ["N", 0.0, 0.5, 0.4268], ["N", 0.1667, 0.8333, 0.4268], ["N", 0.0, 0.0, 0.4268], ["N", 0.1667, 0.3333, 0.4268], ["N", 0.3333, 0.6667, 0.4268], ["N", 0.3333, 0.1667, 0.4268], ["N", 0.5, 0.5, 0.4268], ["N", 0.6667, 0.8333, 0.4268], ["N", 0.5, 0.0, 0.4268], ["N", 0.6667, 0.3333, 0.4268], ["N", 0.8333, 0.6667, 0.4268], ["N", 0.8333, 0.1667, 0.4268], ["Ga", 0.0, 0.5, 0.3842], ["Ga", 0.1667, 0.8333, 0.3842], ["Ga", 0.0, 0.0, 0.3842], ["Ga", 0.1667, 0.3333, 0.3842], ["Ga", 0.3333, 0.6667, 0.3842], ["Ga", 0.3333, 0.1667, 0.3842], ["Ga", 0.5, 0.5, 0.3842], ["Ga", 0.6667, 0.8333, 0.3842], ["Ga", 0.5, 0.0, 0.3842], ["Ga", 0.6667, 0.3333, 0.3842], ["Ga", 0.8333, 0.6667, 0.3842], ["Ga", 0.8333, 0.1667, 0.3842], ["N", 0.1667, 0.6667, 0.3703], ["N", 0.3333, 1.0, 0.3703], ["N", 0.1667, 0.1667, 0.3703], ["N", 0.3333, 0.5, 0.3703], ["N", 0.5, 0.8333, 0.3703], ["N", 0.5, 0.3333, 0.3703], ["N", 0.6667, 0.6667, 0.3703], ["N", 0.8333, 1.0, 0.3703], ["N", 0.6667, 0.1667, 0.3703], ["N", 0.8333, 0.5, 0.3703], ["N", 0.0, 0.8333, 0.3703], ["N", 1.0, 0.3333, 0.3703], ["H", 0.3333, 1.0, 0.3481], ["H", 0.1667, 0.1667, 0.3481], ["H", 0.3333, 0.5, 0.3481], ["H", 0.5, 0.8333, 0.3481], ["H", 0.6667, 0.6667, 0.3481], ["H", 0.6667, 0.1667, 0.3481], ["H", 0.8333, 0.5, 0.3481], ["H", 0.0, 0.8333, 0.3481], ["H", 1.0, 0.3333, 0.3481], ["Ga", 0.9929, 0.4913, 0.9999], ["Ga", 0.1721, 0.84, 0.9971], ["Ga", 0.996, 0.0036, 0.9982], ["Ga", 0.1663, 0.3324, 0.0074], ["Ga", 0.3142, 0.6576, 0.9955], ["Ga", 0.3296, 0.1641, 0.9997], ["Ga", 0.4977, 0.5018, 0.9979], ["Ga", 0.6672, 0.8271, 0.9983], ["Ga", 0.4971, 0.9992, 0.0054], ["Ga", 0.6655, 0.3482, 0.9969], ["Ga", 0.8514, 0.6722, 0.0023], ["Ga", 0.8247, 0.1611, 0.9968], ["N", 0.1575, 0.664, 0.0136], ["N", 0.3342, 0.0028, 0.0153], ["N", 0.1645, 0.1649, 0.015], ["N", 0.3337, 0.5028, 0.0138], ["N", 0.4952, 0.8271, 0.011], ["N", 0.4946, 0.3349, 0.0131], ["N", 0.6712, 0.6636, 0.0126], ["N", 0.8253, 0.9978, 0.0132], ["N", 0.6644, 0.1727, 0.0121], ["N", 0.8332, 0.4981, 0.0153], ["N", 0.0092, 0.846, 0.0144], ["N", 0.9936, 0.324, 0.0136], ["Ga", 0.1654, 0.6669, 0.0555], ["Ga", 0.3317, 0.9999, 0.0572], ["Ga", 0.1662, 0.1645, 0.0572], ["Ga", 0.3357, 0.5024, 0.0566], ["Ga", 0.4993, 0.8307, 0.0557], ["Ga", 0.4998, 0.3339, 0.0555], ["Ga", 0.6674, 0.6658, 0.0557], ["Ga", 0.8325, 0.9999, 0.0556], ["Ga", 0.668, 0.1696, 0.0558], ["Ga", 0.8331, 0.4994, 0.0568], ["Ga", 0.0025, 0.8359, 0.0562], ["Ga", 0.9974, 0.3323, 0.0568], ["N", 0.0, 0.5, 0.0704], ["N", 0.1667, 0.8333, 0.0704], ["N", 0.0, 0.0, 0.0704], ["N", 0.1667, 0.3333, 0.0704], ["N", 0.3333, 0.6667, 0.0704], ["N", 0.3333, 0.1667, 0.0704], ["N", 0.5, 0.5, 0.0704], ["N", 0.6667, 0.8333, 0.0704], ["N", 0.5, 0.0, 0.0704], ["N", 0.6667, 0.3333, 0.0704], ["N", 0.8333, 0.6667, 0.0704], ["N", 0.8333, 0.1667, 0.0704], ["Ga", 0.0, 0.5, 0.1129], ["Ga", 0.1667, 0.8333, 0.1129], ["Ga", 0.0, 0.0, 0.1129], ["Ga", 0.1667, 0.3333, 0.1129], ["Ga", 0.3333, 0.6667, 0.1129], ["Ga", 0.3333, 0.1667, 0.1129], ["Ga", 0.5, 0.5, 0.1129], ["Ga", 0.6667, 0.8333, 0.1129], ["Ga", 0.5, 0.0, 0.1129], ["Ga", 0.6667, 0.3333, 0.1129], ["Ga", 0.8333, 0.6667, 0.1129], ["Ga", 0.8333, 0.1667, 0.1129], ["N", 0.1667, 0.6667, 0.1269], ["N", 0.3333, 1.0, 0.1269], ["N", 0.1667, 0.1667, 0.1269], ["N", 0.3333, 0.5, 0.1269], ["N", 0.5, 0.8333, 0.1269], ["N", 0.5, 0.3333, 0.1269], ["N", 0.6667, 0.6667, 0.1269], ["N", 0.8333, 1.0, 0.1269], ["N", 0.6667, 0.1667, 0.1269], ["N", 0.8333, 0.5, 0.1269], ["N", 0.0, 0.8333, 0.1269], ["N", 1.0, 0.3333, 0.1269], ["Ga", 0.1667, 0.6667, 0.1694], ["Ga", 0.3333, 1.0, 0.1694], ["Ga", 0.1667, 0.1667, 0.1694], ["Ga", 0.3333, 0.5, 0.1694], ["Ga", 0.5, 0.8333, 0.1694], ["Ga", 0.5, 0.3333, 0.1694], ["Ga", 0.6667, 0.6667, 0.1694], ["Ga", 0.8333, 1.0, 0.1694], ["Ga", 0.6667, 0.1667, 0.1694], ["Ga", 0.8333, 0.5, 0.1694], ["Ga", 0.0, 0.8333, 0.1694], ["Ga", 1.0, 0.3333, 0.1694], ["N", 0.0, 0.5, 0.1833], ["N", 0.1667, 0.8333, 0.1833], ["N", 0.0, 0.0, 0.1833], ["N", 0.1667, 0.3333, 0.1833], ["N", 0.3333, 0.6667, 0.1833], ["N", 0.3333, 0.1667, 0.1833], ["N", 0.5, 0.5, 0.1833], ["N", 0.6667, 0.8333, 0.1833], ["N", 0.5, 0.0, 0.1833], ["N", 0.6667, 0.3333, 0.1833], ["N", 0.8333, 0.6667, 0.1833], ["N", 0.8333, 0.1667, 0.1833], ["Ga", 0.0, 0.5, 0.2259], ["Ga", 0.1667, 0.8333, 0.2259], ["Ga", 0.0, 0.0, 0.2259], ["Ga", 0.1667, 0.3333, 0.2259], ["Ga", 0.3333, 0.6667, 0.2259], ["Ga", 0.3333, 0.1667, 0.2259], ["Ga", 0.5, 0.5, 0.2259], ["Ga", 0.6667, 0.8333, 0.2259], ["Ga", 0.5, 0.0, 0.2259], ["Ga", 0.6667, 0.3333, 0.2259], ["Ga", 0.8333, 0.6667, 0.2259], ["Ga", 0.8333, 0.1667, 0.2259], ["N", 0.1667, 0.6667, 0.2398], ["N", 0.3333, 1.0, 0.2398], ["N", 0.1667, 0.1667, 0.2398], ["N", 0.3333, 0.5, 0.2398], ["N", 0.5, 0.8333, 0.2398], ["N", 0.5, 0.3333, 0.2398], ["N", 0.6667, 0.6667, 0.2398], ["N", 0.8333, 1.0, 0.2398], ["N", 0.6667, 0.1667, 0.2398], ["N", 0.8333, 0.5, 0.2398], ["N", 0.0, 0.8333, 0.2398], ["N", 1.0, 0.3333, 0.2398], ["H", 0.3333, 1.0, 0.262], ["H", 0.1667, 0.1667, 0.262], ["H", 0.3333, 0.5, 0.262], ["H", 0.5, 0.8333, 0.262], ["H", 0.6667, 0.6667, 0.262], ["H", 0.6667, 0.1667, 0.262], ["H", 0.8333, 0.5, 0.262], ["H", 0.0, 0.8333, 0.262], ["H", 1.0, 0.3333, 0.262], ["N", 0.9362, 0.5956, 0.8453], ["Y", 0.7864, 0.4029, 0.6848], ["N", 0.5665, 0.8633, 0.8248], ["Y", 0.3418, 0.9612, 0.9205], ["O", 0.4017, 0.3037, 0.7861], ["N", 0.3042, 0.1508, 0.9591], ["O", 0.181, 0.7596, 0.8949], ["Y", 0.6351, 0.8238, 0.7425], ["N", 0.9748, 0.0818, 0.6941], ["Y", 0.7738, 0.3089, 0.9319], ["N", 0.6367, 0.9682, 0.7065], ["O", 0.3755, 0.5303, 0.825], ["N", 0.9034, 0.8237, 0.6449], ["O", 0.3212, 0.8303, 0.7011], ["Y", 0.0632, 0.3355, 0.6744], ["N", 0.2334, 0.5338, 0.7725], ["O", 0.9099, 0.941, 0.8947], ["O", 0.5376, 0.4311, 0.8911], ["Y", 0.8416, 0.6232, 0.74], ["Y", 0.3481, 0.5198, 0.7318], ["O", 0.494, 0.5175, 0.9566], ["O", 0.5233, 0.671, 0.7057], ["N", 0.1958, 0.2606, 0.9119], ["Y", 0.5213, 0.3398, 0.7437], ["O", 0.0697, 0.1418, 0.7847], ["O", 0.9425, 0.6158, 0.6992], ["Nb", 0.1476, 0.0964, 0.9348], ["O", 0.8787, 0.1726, 0.6457], ["Y", 0.2314, 0.1097, 0.8056], ["Y", 0.7314, 0.6219, 0.9405], ["O", 0.1848, 0.8573, 0.6507], ["O", 0.1206, 0.3469, 0.8523], ["O", 0.5174, 0.169, 0.7199], ["O", 0.9669, 0.4463, 0.9608], ["N", 0.2676, 0.9538, 0.7873], ["O", 0.6735, 0.7996, 0.9577], ["Y", 0.4783, 0.7933, 0.6744], ["Y", 0.2366, 0.8545, 0.7448], ["Y", 0.472, 0.9895, 0.805], ["O", 0.0778, 0.9317, 0.8385], ["O", 0.9695, 0.4211, 0.9042], ["Y", 0.0918, 0.5285, 0.8654], ["O", 0.6517, 0.4896, 0.7046], ["Nb", 0.3972, 0.6736, 0.7931], ["O", 0.439, 0.8394, 0.7674], ["O", 0.848, 0.6211, 0.9029], ["O", 0.8037, 0.0279, 0.7575], ["N", 0.5868, 0.8634, 0.8989], ["Y", 0.098, 0.7603, 0.8111], ["Y", 0.8241, 0.0983, 0.8014], ["O", 0.9131, 0.6902, 0.964], ["Y", 0.1366, 0.6715, 0.6758], ["Y", 0.4127, 0.0414, 0.6809], ["O", 0.9548, 0.3364, 0.7936], ["Y", 0.7216, 0.8634, 0.8588], ["N", 0.2648, 0.6092, 0.9566], ["Y", 0.4548, 0.679, 0.9306], ["N", 0.7027, 0.6561, 0.8463], ["O", 0.6803, 0.8635, 0.6532], ["Y", 0.5536, 0.5031, 0.8081], ["O", 0.1592, 0.5011, 0.709], ["O", 0.2427, 0.6949, 0.8291], ["Nb", 0.7503, 0.5341, 0.8621], ["O", 0.5349, 0.1798, 0.9118], ["Y", 0.1578, 0.3582, 0.8047], ["O", 0.5141, 0.9894, 0.6497], ["Y", 0.0743, 0.1243, 0.8671], ["N", 0.293, 0.5718, 0.8945], ["N", 0.8462, 0.2447, 0.6997], ["O", 0.2955, 0.6478, 0.6496], ["Y", 0.4765, 0.2113, 0.8661], ["O", 0.8182, 0.8039, 0.728], ["Y", 0.6963, 0.151, 0.7375], ["N", 0.5145, 0.6325, 0.7716], ["O", 0.6894, 0.5012, 0.7751], ["O", 0.4188, 0.0058, 0.852], ["O", 0.8857, 0.0636, 0.8427], ["N", 0.2266, 0.858, 0.9582], ["Y", 0.7219, 0.7023, 0.6786], ["N", 0.6418, 0.3709, 0.8371], ["Y", 0.1374, 0.4167, 0.9293], ["Y", 0.469, 0.3254, 0.9338], ["O", 0.3564, 0.3427, 0.7168], ["O", 0.2295, 0.3376, 0.6497], ["O", 0.6661, 0.166, 0.7889], ["O", 0.5518, 0.5568, 0.6488], ["O", 0.2966, 0.2281, 0.8487], ["Y", 0.9956, 0.0205, 0.7391], ["N", 0.9869, 0.0376, 0.9584], ["O", 0.7974, 0.3854, 0.7448], ["O", 0.9828, 0.4714, 0.6522], ["O", 0.6178, 0.3189, 0.6528], ["N", 0.037, 0.6695, 0.7651], ["Y", 0.4082, 0.8065, 0.8636], ["O", 0.1897, 0.01, 0.9008], ["N", 0.6718, 0.4001, 0.9574], ["O", 0.1444, 0.9595, 0.7171], ["Nb", 0.7995, 0.066, 0.682], ["Y", 0.4377, 0.3642, 0.6719], ["Y", 0.787, 0.9774, 0.9297], ["O", 0.3155, 0.1426, 0.6541], ["Y", 0.0721, 0.657, 0.9387], ["O", 0.7816, 0.1436, 0.9567], ["Y", 0.0908, 0.9805, 0.672], ["Y", 0.3487, 0.4378, 0.87], ["Y", 0.03, 0.4753, 0.7487], ["Y", 0.0215, 0.8135, 0.8787], ["Y", 0.7885, 0.3952, 0.7988]]}, "definitions": "The barrier for holes is the channel's valence edge less the insulator's, and that for electrons is the insulator's conduction edge less the channel's. By our own rule, the glass's valence edge passes over one filled level for every 20 anions, which in oxides usually puts it 0.2 to 0.7 eV under the highest, and with nitrogen can put it further. Its conduction edge passes over up to as many empty levels that are spread over fewer than ten atoms.", "run_times": ["r²SCAN and HSE06 on the channel's crystal (4 atoms): 11 s on 16 vCPUs (Intel Xeon).", "melt, quench and vibrations of the glass with PET-MAD, 6 runs (98 atoms): 1,819 to 2,368 s each on 4 vCPUs (AMD EPYC).", "r²SCAN relaxation of the glass in the DFT code, 6 runs (98 atoms): 148 to 951 s each on 16 vCPUs (Intel Xeon).", "levels of the glass in the DFT code, once with HSE06 and twice with dielectric-dependent PBE0, 6 runs (98 atoms): 269 to 568 s each on 16 vCPUs (Intel Xeon).", "melt and quench of the insulator on the channel with PET-MAD, 10 runs (276 atoms): 1,050 to 1,590 s each on 16 vCPUs (AMD EPYC).", "r²SCAN relaxation of the stack in the DFT code, 10 runs (366 atoms): 357 to 1,504 s each on 16 vCPUs (AMD EPYC, Intel Xeon)."]}